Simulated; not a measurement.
{"material": "amorphous SiO₂/largely crystalline HfO₂ with an oxide layer of 75% Ac and 25% Lu", "family": "dipole layers between amorphous silica and largely crystalline hafnia", "design": {"dopant": "Ac", "codopant": "Lu", "share": 25}, "added_cations_1e14_per_cm2": {"Ac": 5.44, "Lu": 1.81}, "method": "Learned potentials made this structure. NEP89 quenched the two films, and PET-MAD relaxed them, and then, with every mass set to 25 u, melted the middle of the stack at 5000 K, held it at 3200 K for 4.5 ps, cooled it to 1400 K in 9 ps and then to 100 K, and relaxed it. r²SCAN at 500 eV (PAW, Γ point, dipole correction) then relaxed it for up to 12 steps, towards 0.12 eV/Å. Atoms tagged 0 stayed where the potentials put them, and those tagged 2 moved as one body. The undoped stacks' and crystalline oxides' values were calculated beforehand in the DFT code, with the same PAW files. A threshold shift is the vacuum step of a blank, which is the same stack with a layer of HfO₂, less this stack's.", "check_against_measurements": "This method missed its check: for six elements, differences between mean shifts were 0.32 V off, where 0.25 was allowed and predicting no change gives 0.44. That supports a large change's direction, and not its size. The other quantities are unchecked. No measured shift was compared for Ac. No measured shift was compared for Lu.", "limits": "There is no silicon channel, gate metal or fixed charge, and the layer was put at the interface by hand. The potentials have no explicit long-range electrostatics. PET-MAD's energies favour large dipoles more than r²SCAN's do, so it probably exaggerates differences between layers. The slab's free faces can set its gap. The melt's height is fixed by an assumed volume for each oxide, which the added thickness mostly repeats.", "note": "This is one small glass. Its step scatters from glass to glass by 0.6 to 1.2 V, depending on the layer, so only the mean of many is a prediction. A state's shares are as the DFT code divides it among the atoms, and another division would give other shares.", "zero_of_the_shifts": "The blank only adds HfO₂ to HfO₂, which should shift nothing, yet its vacuum step lies 0.26 ± 0.05 V from that of the stack with no layer, for an unknown cause. So the zero of these shifts is unsure by about that much, and those from the blank were mostly more negative than the measured ones.", "threshold_shift_of_all_cells_V": {"mean": -0.499, "standard_error": 0.071, "cells": 128, "mean_from_the_stack_with_no_layer": -0.234}, "r2SCAN": {"vacuum_step_hafnia_less_silica_eV": -1.045, "slab_gap_eV": 3.861, "highest_filled_state_shares": {"O": 0.93, "Si": 0.01, "Hf": 0.02, "Lu": 0.02, "Ac": 0.01}, "lowest_empty_state_shares": {"O": 0.4, "Si": 0.0, "Hf": 0.59, "Lu": 0.01, "Ac": 0.0}, "threshold_shift_V": -0.645, "largest_force_left_eV_per_angstrom": 0.365, "dopants": {"Ac": {"effective_coordination_number": 6.18, "oxygen_bond_angstrom": 2.595, "share_of_its_oxygens_on_Si": 0.41, "share_of_its_oxygens_on_Hf": 0.68}, "Lu": {"effective_coordination_number": 5.64, "oxygen_bond_angstrom": 2.223, "share_of_its_oxygens_on_Si": 0.5, "share_of_its_oxygens_on_Hf": 0.5}}, "Si_O_Si_bridges": 41, "oxygens_on_one_Si": 14, "O_O_bonds": 0}, "structure_from_the_learned_potentials": {"cell_angstrom": [10.5, 10.5, 30.0], "elements": "O O O O O O O O O Si O O Si Si O Si Si Si O O O O O O O Si O O O O O Si O O O O O O O O O O Si Si Si O Si O O O Si O O O Si Si O O Si Si Si O Si O Si Si O O Si O Si Si O Hf O O O O O O O Hf Hf O O O Hf Hf O Hf O O O Hf Hf O Hf O O O Hf O O O O O O Hf O O O O Hf O O Hf O Hf Hf O O O O Hf O Hf O O O O O Hf O Hf Hf O Hf Hf O Hf O Hf O O O Lu O Ac Ac Ac Ac O O Lu O O Ac O O O O Ac O O", "tags": "10010001001010111010110111011000110111100011001000000010111011111011000022212112122111212112221111111212121121222111112212211211122222122122212211111111111111111111", "positions_angstrom": [[4.446, 3.023, 8.584], [7.977, 2.748, 7.064], [0.426, 9.484, 7.646], [1.298, 5.607, 16.866], [2.584, 2.646, 5.936], [4.185, 0.449, 6.397], [9.515, 9.741, 5.459], [1.993, 5.408, 10.283], [2.039, 4.202, 7.962], [7.746, 1.691, 8.259], [2.325, 0.908, 18.525], [6.371, 1.012, 7.802], [3.266, 1.998, 9.157], [0.568, 9.525, 6.02], [9.408, 5.461, 12.801], [5.083, 4.353, 9.304], [2.874, 4.216, 11.063], [9.56, 9.828, 8.434], [7.739, 10.252, 11.1], [1.297, 8.131, 5.522], [8.281, 5.921, 10.486], [4.15, 0.808, 9.77], [8.597, 4.931, 5.822], [0.954, 8.266, 11.892], [7.474, 2.163, 9.776], [1.819, 0.917, 13.173], [0.085, 3.268, 6.434], [7.179, 4.271, 12.583], [7.088, 6.91, 12.61], [8.351, 9.051, 7.678], [9.152, 0.88, 8.264], [5.559, 10.349, 7.055], [3.342, 1.405, 13.32], [2.675, 4.431, 12.616], [2.138, 6.81, 7.698], [2.475, 2.797, 10.347], [10.272, 9.581, 9.932], [9.008, 2.065, 11.881], [0.875, 2.228, 13.752], [9.245, 4.48, 8.406], [2.243, 1.184, 8.088], [7.773, 6.522, 7.773], [1.115, 3.121, 15.146], [6.257, 10.094, 11.827], [9.147, 3.828, 6.898], [1.614, 5.299, 5.639], [7.963, 5.635, 12.088], [8.038, 7.598, 5.437], [1.598, 0.23, 5.686], [6.657, 4.666, 9.033], [1.607, 3.85, 6.444], [4.051, 5.562, 8.956], [10.165, 6.702, 6.802], [6.602, 9.758, 5.916], [7.758, 1.428, 11.192], [1.216, 6.734, 6.363], [2.643, 9.203, 9.936], [4.259, 6.274, 16.852], [4.211, 9.7, 9.65], [2.69, 1.112, 6.519], [6.704, 7.856, 13.882], [6.335, 9.338, 13.239], [1.188, 9.439, 10.811], [5.147, 9.324, 10.94], [4.328, 7.545, 15.826], [8.066, 5.465, 8.954], [4.574, 4.191, 10.9], [1.361, 0.348, 11.707], [8.619, 6.443, 6.4], [5.19, 9.317, 8.287], [2.451, 5.576, 8.71], [8.099, 9.102, 6.066], [5.639, 3.925, 22.746], [4.169, 7.425, 24.133], [2.874, 2.178, 24.508], [6.107, 1.201, 17.847], [5.316, 9.175, 24.559], [4.127, 4.782, 19.294], [4.221, 3.013, 17.288], [8.169, 3.926, 22.556], [2.642, 3.636, 15.373], [6.756, 5.675, 23.037], [1.505, 2.178, 23.034], [4.318, 9.654, 19.779], [6.93, 5.677, 20.976], [2.108, 7.464, 18.734], [1.506, 9.177, 23.031], [0.563, 7.372, 20.019], [0.067, 2.175, 24.56], [8.349, 0.251, 20.492], [8.221, 1.306, 14.271], [2.874, 9.18, 24.506], [2.873, 5.681, 24.507], [4.169, 0.425, 24.136], [3.086, 4.684, 17.257], [7.455, 2.115, 20.678], [8.223, 4.11, 20.287], [0.088, 7.504, 15.159], [1.737, 5.727, 20.881], [9.619, 3.486, 18.902], [9.668, 9.627, 17.946], [2.919, 7.427, 22.549], [1.697, 9.148, 20.86], [5.314, 5.674, 24.559], [2.813, 7.642, 15.235], [8.124, 5.678, 24.513], [7.94, 3.48, 15.82], [1.346, 7.676, 16.699], [0.389, 3.928, 22.747], [6.31, 7.54, 19.058], [0.39, 7.427, 22.746], [0.068, 9.177, 24.559], [9.42, 7.426, 24.139], [9.999, 0.664, 19.293], [1.543, 2.162, 20.799], [7.303, 1.616, 15.991], [10.055, 7.589, 18.004], [2.855, 0.34, 20.357], [4.168, 3.924, 24.137], [8.169, 0.427, 22.554], [9.344, 6.009, 20.024], [8.125, 2.179, 24.514], [8.171, 7.426, 22.555], [5.43, 2.825, 18.826], [6.97, 4.09, 18.784], [6.756, 2.177, 23.039], [6.981, 9.262, 21.021], [4.632, 8.971, 16.597], [0.93, 9.648, 16.966], [2.919, 0.427, 22.55], [5.641, 0.427, 22.747], [9.422, 0.425, 24.137], [0.39, 0.427, 22.743], [1.504, 5.678, 23.033], [7.817, 7.447, 20.37], [5.316, 2.176, 24.563], [6.757, 9.176, 23.036], [2.762, 3.838, 20.461], [5.643, 7.426, 22.746], [9.419, 3.926, 24.14], [8.125, 9.179, 24.512], [0.676, 2.174, 18.569], [2.916, 3.927, 22.552], [0.066, 5.677, 24.561], [4.152, 2.231, 20.296], [8.926, 3.269, 13.612], [10.493, 4.258, 14.936], [9.572, 9.752, 14.294], [9.354, 5.176, 16.977], [1.091, 6.387, 13.304], [4.089, 7.176, 20.158], [6.212, 1.287, 11.985], [8.726, 0.036, 16.453], [5.828, 9.514, 18.328], [1.836, 3.806, 18.681], [0.785, 2.244, 16.514], [3.294, 0.751, 16.141], [5.501, 1.622, 15.168], [1.53, 10.351, 14.35], [9.529, 8.741, 20.299], [5.372, 7.25, 14.611], [4.954, 3.129, 13.392], [7.811, 9.887, 18.775], [7.918, 8.073, 14.875]]}, "structure_after_r2SCAN": {"cell_angstrom": [10.5, 10.5, 30.0], "elements": "O O O O O O O O O Si O O Si Si O Si Si Si O O O O O O O Si O O O O O Si O O O O O O O O O O Si Si Si O Si O O O Si O O O Si Si O O Si Si Si O Si O Si Si O O Si O Si Si O Hf O O O O O O O Hf Hf O O O Hf Hf O Hf O O O Hf Hf O Hf O O O Hf O O O O O O Hf O O O O Hf O O Hf O Hf Hf O O O O Hf O Hf O O O O O Hf O Hf Hf O Hf Hf O Hf O Hf O O O Lu O Ac Ac Ac Ac O O Lu O O Ac O O O O Ac O O", "tags": "10010001001010111010110111011000110111100011001000000010111011111011000022212112122111212112221111111212121121222111112212211211122222122122212211111111111111111111", "positions_angstrom": [[4.445, 3.008, 8.538], [7.977, 2.748, 7.064], [0.426, 9.484, 7.646], [1.761, 5.321, 16.616], [2.584, 2.646, 5.936], [4.185, 0.449, 6.397], [9.515, 9.741, 5.459], [2.051, 5.362, 10.308], [2.039, 4.202, 7.962], [7.746, 1.691, 8.259], [2.708, 0.69, 18.209], [6.371, 1.012, 7.802], [3.293, 1.97, 9.142], [0.568, 9.525, 6.02], [9.8, 5.112, 12.464], [5.092, 4.338, 9.27], [2.963, 4.138, 11.048], [9.56, 9.828, 8.434], [7.764, 10.209, 10.726], [1.297, 8.131, 5.522], [8.334, 5.955, 10.446], [4.16, 0.774, 9.758], [8.597, 4.931, 5.822], [0.962, 8.255, 11.83], [7.439, 2.225, 9.734], [2.058, 0.798, 12.962], [0.085, 3.268, 6.434], [7.429, 4.195, 12.519], [7.809, 6.867, 12.771], [8.351, 9.051, 7.678], [9.152, 0.88, 8.264], [5.559, 10.349, 7.055], [3.593, 1.233, 13.107], [2.832, 4.298, 12.61], [2.138, 6.81, 7.698], [2.497, 2.761, 10.318], [10.291, 9.535, 9.898], [9.211, 1.936, 11.582], [1.146, 2.088, 13.566], [9.245, 4.48, 8.406], [2.243, 1.184, 8.088], [7.773, 6.522, 7.773], [1.467, 2.96, 14.961], [6.419, 10.001, 11.672], [9.147, 3.828, 6.898], [1.614, 5.299, 5.639], [8.288, 5.492, 12.032], [8.038, 7.598, 5.437], [1.598, 0.23, 5.686], [6.657, 4.666, 9.033], [1.607, 3.85, 6.444], [4.051, 5.562, 8.956], [10.165, 6.702, 6.802], [6.602, 9.758, 5.916], [7.865, 1.362, 11.042], [1.216, 6.734, 6.363], [2.69, 9.101, 9.853], [4.655, 6.054, 16.426], [4.235, 9.664, 9.644], [2.69, 1.112, 6.519], [6.983, 7.778, 13.834], [6.713, 9.186, 13.017], [1.237, 9.383, 10.716], [5.176, 9.282, 10.927], [4.59, 7.319, 15.416], [8.066, 5.465, 8.954], [4.643, 4.13, 10.858], [1.502, 0.31, 11.51], [8.619, 6.443, 6.4], [5.19, 9.317, 8.287], [2.451, 5.576, 8.71], [8.099, 9.102, 6.066], [6.243, 3.762, 22.393], [4.773, 7.262, 23.78], [3.478, 2.015, 24.155], [6.875, 0.98, 17.663], [5.92, 9.012, 24.206], [4.681, 4.644, 18.969], [4.921, 2.89, 16.939], [8.773, 3.763, 22.203], [3.043, 3.326, 15.185], [7.36, 5.512, 22.684], [2.109, 2.015, 22.68], [4.909, 9.547, 19.144], [7.478, 5.584, 20.62], [2.567, 7.269, 18.432], [2.11, 9.014, 22.678], [1.066, 7.222, 19.788], [0.671, 2.012, 24.207], [8.725, 0.083, 20.119], [8.673, 1.011, 13.964], [3.478, 9.017, 24.153], [3.477, 5.518, 24.154], [4.773, 0.262, 23.783], [3.603, 4.436, 16.964], [7.904, 1.985, 20.402], [8.756, 4.027, 20.007], [0.245, 7.152, 15.098], [2.309, 5.54, 20.562], [10.191, 3.422, 18.71], [10.243, 9.518, 17.633], [3.523, 7.264, 22.196], [2.379, 8.985, 20.524], [5.918, 5.511, 24.206], [3.053, 7.424, 14.898], [8.728, 5.515, 24.159], [8.309, 3.244, 15.44], [1.716, 7.352, 16.501], [0.993, 3.764, 22.394], [6.79, 7.33, 18.639], [0.994, 7.264, 22.393], [0.672, 9.014, 24.206], [10.024, 7.263, 23.786], [10.331, 0.576, 18.95], [2.114, 1.993, 20.476], [7.744, 1.363, 15.665], [10.521, 7.443, 17.841], [3.496, 0.177, 19.947], [4.772, 3.761, 23.784], [8.773, 0.264, 22.201], [9.893, 5.884, 19.796], [8.729, 2.015, 24.16], [8.775, 7.262, 22.201], [6.073, 2.631, 18.483], [7.577, 3.954, 18.429], [7.36, 2.014, 22.686], [7.437, 9.088, 20.683], [4.947, 8.732, 16.153], [1.471, 9.375, 16.623], [3.523, 0.264, 22.197], [6.245, 0.264, 22.394], [10.026, 0.262, 23.784], [0.994, 0.264, 22.39], [2.108, 5.515, 22.68], [8.38, 7.386, 19.904], [5.92, 2.013, 24.21], [7.361, 9.013, 22.683], [3.366, 3.68, 20.124], [6.247, 7.262, 22.392], [10.023, 3.763, 23.787], [8.729, 9.016, 24.158], [1.146, 2.055, 18.384], [3.52, 3.764, 22.199], [0.67, 5.514, 24.208], [4.717, 2.037, 19.904], [9.32, 3.05, 13.372], [10.88, 4.122, 14.701], [9.861, 9.411, 14.014], [9.669, 5.018, 16.675], [1.356, 6.23, 13.116], [4.626, 7.086, 19.81], [6.416, 1.17, 11.949], [9.214, -0.126, 16.226], [6.459, 9.22, 17.678], [2.438, 3.561, 18.376], [1.085, 2.107, 16.323], [3.517, 0.334, 15.819], [5.918, 1.259, 14.944], [1.772, 10.176, 14.085], [10.126, 8.656, 20.165], [5.562, 7.036, 14.142], [5.208, 2.987, 13.395], [8.417, 9.284, 18.504], [7.853, 8.151, 15.118]]}, "run_times": ["melt and quench of 2 cells with the learned potential PET-MAD, 64 runs (164 atoms): 3,224 to 7,169 s each on 4 vCPUs (AMD EPYC, Intel Xeon).", "r²SCAN relaxation, 128 runs (164 atoms): 343 to 2,541 s each on 16 vCPUs (AMD EPYC, Intel Xeon).", "HSE06 single point, 4 runs (164 atoms): 760 to 2,092 s each on 16 vCPUs (AMD EPYC, Intel Xeon)."]}